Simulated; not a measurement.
{"formula": "Pb2ZrTiO6", "space_group": "P4mm", "property": "vacancy", "of": {"defect": "O vacancy", "site": ["O", "4d", 0.2583, 0.2583, 0.3533], "charge": 0}, "method": {"name": "r²SCAN supercell, relaxed in a fixed cell", "program": "dft", "known_error": "In 25 pure metals the vacancy's energy was 0.3 eV from the measured one on average and up to 1.1 eV off, and O's in twelve oxides 0.8 eV and up to 1.9; no alloy or metallic compound was checked, and of magnetic compounds only two oxides, whose O vacancies were 0.3 and 0.9 eV too high."}, "notes": ["It is in a supercell of 80 atoms that repeats every 11.3 Å.", "In the compound the chemical potential of O is at most its element's, and wherever it is lower, the vacancy costs less by as much.", "Only the neutral defect was calculated, though in a crystal with a gap a charged one may cost less.", "An element's sites are numbered in the order in which the structure lists them.", "The values leave out spin–orbit coupling.", "The remaining notes are on the crystal's structure and ground state.", "The gap in r²SCAN is typically 20 to 30% too narrow, by our tests.", "With spin–orbit coupling a gap in r²SCAN is usually too narrow, so it needn't be nearer the real one than the gap without."], "structure": {"cell": {"a": 5.646, "c": 4.325}, "sites": [["Pb", "2c", 0.5, 0, 0], ["Zr", "1a", 0, 0, 0.4383], ["Ti", "1b", 0.5, 0.5, 0.4484], ["O", "1a", 0, 0, 0.8945], ["O", "1b", 0.5, 0.5, 0.8512], ["O", "4d", 0.2583, 0.2583, 0.3533]], "relaxed_in": "r²SCAN", "starting_structure": "a calculated one from the Materials Project"}, "values": {"formation_energy_with_its_atom_put_in_its_element_eV": 5.35, "the_same_with_no_atom_moved_eV": 5.65, "element_as": "O₂ molecules", "change_of_net_moment_muB": 0.0}, "ground_state": {"method": "r²SCAN", "program": "dft", "energy_above_hull_meV_per_atom": 21, "magnetic_order": "none"}, "notes_on_the_results": {"notes": ["Of the sites that DFT relaxed, the cheapest is O3.", "Relaxing moves the nearest atoms: 1 Ti by 0.10 Å outwards; 1 Zr by 0.11 Å outwards. The only distance that shortens by 0.4 Å or more, to under 3.6 Å, is Pb–Pb, from 3.99 to 3.50 Å.", "The crystal's gap in r²SCAN is 2.80 eV, and the vacancy leaves 2.0 electrons in it, about 1.5 eV above the valence band.", "A learned potential (PET-OMat) gave DFT its first guesses, and found no other low minimum by pushing the atoms around this vacancy. Also relaxed: another O3, at the same energy (its largest move is Pb's 0.25 Å, its shortest new contact is Pb–Pb at 3.50 Å and its highest filled level lies about 1.5 eV above the valence band); a third O3, at the same energy (its largest move is Pb's 0.25 Å, its shortest new contact is Pb–Pb at 3.50 Å and its highest filled level lies about 1.5 eV above the valence band); a fourth O3, at the same energy (its largest move is Pb's 0.26 Å, its shortest new contact is Pb–Pb at 3.50 Å and its highest filled level lies about 1.5 eV above the valence band); O2 from the undistorted crystal, 0.16 eV higher; O1 from its first guess, 0.26 eV higher; O2 from its first guess, 0.26 eV higher; O1 from the undistorted crystal, 0.39 eV higher.", "The remaining notes are on the crystal's structure and ground state.", "The crystal's relaxation began in space group P1 with 10 atoms in the primitive cell, and ended within 0.03 Å of the higher symmetry of space group P4mm."]}, "run_times": {"this_property": ["The learned potential PET-OMat, relaxations of a supercell with a vacancy (79 atoms, 6 defect positions): 1.8 min on 16 vCPUs (AMD EPYC).", "r²SCAN relaxation in a fixed cell, 10 runs (8 k-points): from 41 s (79 atoms, 6 steps) to 5.5 min (79 atoms, spin-polarised, 8 steps) on 16 vCPUs (Intel Xeon), summing to 18 min.", "r²SCAN single point, 26 runs (79 atoms): from 22 s (8 k-points) to 2.5 min (8 k-points, spin-polarised) on 16 vCPUs, summing to 28 min.", "r²SCAN single point, 2 runs (10 atoms): 7 s (64 k-points) and 19 s (216 k-points) on 4 vCPUs (Intel Xeon).", "Together these used 13 vCPU-hours.", "Its runs, timed or not, include those on the perfect crystal, but not any shared ones behind its element's energy."]}}